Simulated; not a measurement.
{"formula": "Y3NbN4", "space_group": "Cmmm", "property": "plasma frequency and Fermi velocity", "method": {"name": "r²SCAN", "program": "The DFT code and BoltzTraP2 26.3.1", "known_error": "In our tests on 28 metals, its plasma frequencies missed the measured ones by 13% in the median and were mostly too high, most of all in the magnets Fe and FeSn, at 1.7 and 2.6 times the measured."}, "notes": ["BoltzTraP2 interpolated the bands from 2184 irreducible k-points. The sums over the Fermi surface are at 300 K, without spin–orbit coupling. The plasma frequency is Drude's, unscreened. All electrons are taken to have one mean free path λ, which isn't calculated. Correlations that make electrons heavier are left out."], "values": {"plasma_frequency_eV": 4.6, "rms_fermi_velocity_1e5_m_per_s": 6.7, "resistivity_times_mean_free_path_1e-16_ohm_m2": 16.4, "lowest_plasma_frequency_eV": 4.23, "highest_plasma_frequency_eV": 4.93, "resistivity_times_mean_free_path_along_best_axis_1e-16_ohm_m2": 14.7, "resistivity_times_mean_free_path_along_worst_axis_1e-16_ohm_m2": 18.8}, "structure": {"cell": {"a": 6.735, "b": 9.461, "c": 3.343}, "sites": [["Y", "2a", 0, 0, 0], ["Y", "4f", 0.25, 0.25, 0.5], ["Nb", "2b", 0.5, 0, 0], ["N", "4h", 0.2672, 0, 0.5], ["N", "4i", 0, 0.2633, 0]], "relaxed_in": "r²SCAN", "starting_structure": "a calculated one from the Alexandria database"}, "ground_state": {"method": "r²SCAN", "program": "dft", "energy_above_hull_meV_per_atom": 72, "magnetic_order": "none"}, "notes_on_the_results": {"notes": ["The plasma frequency is 4.93 eV along b, 4.60 along c and 4.23 along a, with a root mean square of 4.60. On their own k-mesh, these sums have 0.24 states per eV and atom at the Fermi level.", "The resistivity times λ is 14.7 × 10⁻¹⁶ Ω m² along b, 16.1 along c and 18.8 along a, with a harmonic mean of 16.4."]}, "run_times": {"this_property": ["r²SCAN single point with band energies (8 atoms, 432 k-points, bands at 126 k-points): 13 s on 4 vCPUs (Intel Xeon).", "r²SCAN single point with band energies, 6 runs (8 atoms, 432 k-points): from 7 s (bands at 336 k-points) to 24 s (bands at 2,184 k-points) on 16 vCPUs (AMD EPYC), summing to 72 s.", "BoltzTraP2, band interpolation and Boltzmann transport, 4 runs (8 atoms, 3 bands): from 7 s (126 irreducible k-points) to 24 s (2,184 irreducible k-points) on 4 vCPUs (AMD EPYC), summing to 50 s.", "Together these used 23 vCPU-minutes."]}}